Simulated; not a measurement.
{"what": "The least recoil energy that knocks Br off a surface, as in sputtering and in the ion step of plasma atomic layer etching", "surface": "bare amorphous HfO₂, then modified (added HBr: 1 in the cell, or 0.8 per nm²)", "kick": "It's given to the Br atom, along the outward normal.", "series": "Other records change the material, its ending, the modifier, its coverage, the kicked atoms or the angle.", "method": "Born–Oppenheimer molecular dynamics in plane-wave PAW DFT, with r²SCAN in VASP, a cutoff of 400 eV and no dipole correction. It has Γ alone, Gaussian smearing of 0.08 eV, whose free energy it follows, and the PAW files Br, H, Hf_pv and O.", "search": "The kicked atoms are given one common velocity, and the rest start still, at 0 K. Velocity Verlet moves them on VASP's forces, with no thermostat and a time step that keeps each move under about 0.1 Å. As bonds stretch, the electrons are solved again from spin-polarised starts, and a lower state is taken. A trial near the threshold then goes back to about where that state became the lower. The energy that it still gains is added to the outward motion of the kicked atoms and their ligands. A trial ends once the leading atom has turned back, or has come clear, with whatever it carries, by 2.5 Å more than the covalent radii's sum and at least 4 Å, or by 0.8 Å less once it's over the whole slab and pulled by under 0.2 eV/Å. One that does neither in 1.6 ps or 700 steps, or that nears the slab's next image, counts as not leaving. One that is clear counts as leaving if it has energy to spare. That is its kinetic energy along the normal, less the binding that remains and the numerical drift of the total energy, of which a hot molecule, or one with atoms that weren't kicked, is charged only its rise's share. The binding comes from the slab and the fragment calculated apart, each neutral and as it stands. Kicks are tried until one that takes it off and one that doesn't lie within 6%. That assumes that a stronger kick never does less, which can fail where the atom runs into others or can take them with it. Where that seemed likely, a weaker kick was tried too.", "limits": "This is one site and one direction, and counts only the first flight. What leaves is taken to be neutral, and the electrons stay in their lowest state that was found. Their total spin is free to change, which a real flight may be too quick for, and would then cost more. There are no vibrations, which would spread the threshold, and no spin–orbit coupling, which would lower it for a heavy open-shell atom. It isn't the ion energy at which sputtering begins, since an ion passes on only part of its energy, and that has to be turned outwards.", "check_against_measurements": "Three thresholds in r²SCAN were checked against electron-beam damage. A threshold's largest part is the energy to free an atom, which was checked by 24 elements' cohesive energies, without zero-point or spin–orbit terms. In r²SCAN those are a mean of 0.36 eV (6%) off, and the differences between elements 0.51 eV (25%), of which 94% have the right sign. The three thresholds meet the marks that were set beforehand, and those differences miss theirs, of 20%. Neither check has a surface of this sort, so it's unchecked.", "slab": "Hf₂₈BrH₇O₅₉, over 119 Å². The slab was cut from a glass that the learned potential PET-MAD-S 1.6 quenched from the melt, and that r²SCAN+rVV10 relaxed to zero stress. Its lower part is held, and carries three split water molecules. That potential placed the water, and annealed the slab, and r²SCAN+rVV10 then chose among several forms. Of the surface before its modification: This is one patch of 1.2 nm² of one glass, whose sites differ from each other and from other patches'. The modified layer is the lowest, in r²SCAN+rVV10 in our DFT code, of those that learned potentials proposed after 5,020 trial structures. A plasma leaves a layer that is less ordered, and often thicker. Its lattice is r²SCAN+rVV10's, from our DFT code. Its free atoms were relaxed in r²SCAN in VASP, to a largest force of 0.03 eV/Å.", "threshold_in_r²SCAN": {"eV": 5.52, "between_eV": [5.245, 5.534], "found": "where the spare energy vanishes, by interpolation", "the_Br_leaves_just_above_it_as": "Br", "ratio_to_the_frozen_removal_energy": 1.11}, "doubts": ["Some of these results are doubtful; see the notes after them."], "the_kicked_atoms": {"about": "In r²SCAN, before the kick. Bonds are judged by distance, up to 1.25 times the covalent radii's sum, but none is counted between a compound's cations, and only one for an H on a non-metal. Bader's charges scatter by about 0.1 e between like atoms.", "kicked_mass_Da": 79.9, "depth_of_the_Br_under_the_highest_atom_Å": 0.0, "bonds_to_the_rest_Å": {"Br–Hf": [2.55]}, "Bader_charges_e": {"the_kicked_Br": -0.64, "mean_of_the_atoms_that_hold_it": {"Hf": 2.56}}, "the_slab's_gap_on_these_k_points_eV": 4.21}, "frozen_removal_energy": {"about": "The energy to take the kicked atoms far away with every atom frozen, theirs and the slab's, as single points on the r²SCAN structure. The slab and the free atoms are each neutral, and each the lowest that a few starting spins led to. The other methods start from r²SCAN's electronic states, and only rVV10 has long-range dispersion. Nothing relaxes, so it's more than a desorption energy.", "eV": {"r²SCAN": 4.99, "r²SCAN+rVV10": 5.11, "PBEsol": 5.06, "RPBE": 4.55, "HSE06": 4.86}, "the_methods": "agree that it costs energy", "spread_eV": 0.57, "spread_%_of_r²SCAN's": 11.3, "moments_in_r²SCAN_μB": {"free Br": 1, "the slab that is left": 1.0}}, "trials_in_r²SCAN": [{"kick_eV": 5.245, "outcome": "Br comes clear, but would fall back", "after_fs": 121, "steps_calculated": 81, "highest_rise_Å": 3.11, "kinetic_energy_along_the_normal_eV": 1.45, "binding_that_remains_eV": 1.72, "spare_eV": -0.32, "drift_of_the_total_energy_%_of_the_kick": 1.0}, {"kick_eV": 5.534, "outcome": "Br leaves", "after_fs": 114, "steps_calculated": 76, "highest_rise_Å": 3.09, "kinetic_energy_along_the_normal_eV": 1.76, "binding_that_remains_eV": 1.69, "spare_eV": 0.02, "gained_by_changes_of_spin_state_eV": 0.01, "drift_of_the_total_energy_%_of_the_kick": 1.0}, {"kick_eV": 5.838, "outcome": "Br leaves", "after_fs": 108, "steps_calculated": 72, "highest_rise_Å": 3.09, "kinetic_energy_along_the_normal_eV": 2.06, "binding_that_remains_eV": 1.66, "spare_eV": 0.34, "drift_of_the_total_energy_%_of_the_kick": 1.0}, {"kick_eV": 7.29, "outcome": "Br leaves", "after_fs": 90, "steps_calculated": 60, "highest_rise_Å": 3.1, "kinetic_energy_along_the_normal_eV": 3.52, "binding_that_remains_eV": 1.62, "spare_eV": 1.84, "drift_of_the_total_energy_%_of_the_kick": 0.9}], "the_slowest_flight_that_left": {"about": "In r²SCAN, after the kick of 5.534 eV. The rise, the kinetic energy and the pull are along the normal, for the centre of mass of the kicked atoms with any ligands that hung on them, less any that have broken away. Their moment is that within the PAW spheres, which hold only part of it.", "columns": ["fs", "rise_Å", "kinetic_energy_eV", "the_cell's_potential_energy_eV", "pull_back_eV_per_Å", "moment_μB"], "rows": [[14.8, 0.53, 4.86, 0.66, 1.87, 0.0], [29.8, 1.02, 3.96, 1.52, 1.74, 0.0], [47.8, 1.54, 3.14, 2.31, 1.38, 0.0], [65.8, 2.01, 2.57, 2.85, 1.05, 0.0], [86.8, 2.51, 2.12, 3.28, 0.76, 0.0], [110.8, 3.03, 1.79, 3.61, 0.49, 0.15]], "hardest_pull_eV_per_Å": 1.92, "at_a_rise_of_Å": 0.68, "as_Br_comes_clear": {"angle_from_the_normal_deg": 8, "kinetic_energy_of_its_sideways_motion_eV": 0.04, "kinetic_energy_of_the_slab_eV": 0.15, "largest_move_of_an_atom_of_the_slab_Å": 0.57}}, "least_energy_of_a_particle_that_could_give_the_kick": {"about": "By the kinematics of one elastic head-on collision, from the r²SCAN threshold. They hold only for one direct hit from behind the atom, as by an electron that has crossed a thin foil, and aren't thresholds for a plasma's ions.", "an_ion_eV": {"He": 30.4, "Ne": 8.57, "Ar": 6.21, "Kr": 5.52, "Xe": 5.87}, "an_electron_keV": 172.0}, "tests_of_the_method": {"The frozen removal energy in r²SCAN on a shifted 2×2 mesh": {"eV": 5.0, "difference_eV": 0.01, "difference_%": 0.2}}, "structure": {"about": "In Å, with atoms counted from 0.", "cell": [[11.045, 0.0, 0.0], [-0.301, 10.819, 0.0], [0.0, 0.0, 25.8]], "symbols": ["O", "O", "O", "Hf", "Hf", "O", "O", "O", "Hf", "O", "Hf", "Hf", "O", "O", "O", "O", "O", "Hf", "O", "Hf", "Hf", "O", "O", "O", "O", "O", "O", "Hf", "O", "O", "Hf", "O", "Hf", "Hf", "O", "Hf", "O", "O", "O", "Hf", "O", "H", "H", "O", "H", "H", "O", "H", "H", "O", "Hf", "O", "O", "O", "O", "O", "Hf", "Hf", "O", "O", "Hf", "O", "O", "Hf", "O", "O", "O", "O", "Hf", "O", "Hf", "O", "Hf", "O", "O", "O", "O", "Hf", "O", "Hf", "O", "Hf", "Hf", "O", "O", "O", "O", "Hf", "O", "O", "O", "O", "Hf", "H", "Br"], "positions": [[4.261, 1.958, 4.916], [9.528, 8.735, 4.066], [10.165, 4.413, 4.75], [1.026, 4.792, 4.981], [-0.088, 9.996, 4.558], [4.146, 7.474, 2.655], [6.901, 8.256, 4.61], [1.971, 3.436, 3.627], [3.057, 7.979, 4.209], [5.046, 4.194, 6.951], [2.333, 1.742, 4.914], [5.618, 2.347, 6.356], [9.872, 0.572, 5.287], [7.57, 2.533, 5.751], [1.544, 9.102, 3.87], [0.983, 5.385, 6.872], [2.018, 6.307, 4.3], [8.725, 8.243, 5.782], [9.403, 6.454, 6.39], [8.717, 4.309, 6.109], [5.617, 9.168, 6.042], [10.53, 9.066, 6.431], [4.279, 2.08, 8.061], [5.564, 0.263, 6.567], [1.72, 0.124, 5.932], [3.958, 7.954, 6.117], [6.887, 7.56, 6.973], [8.797, 1.012, 6.78], [7.66, 9.826, 6.836], [9.74, 2.813, 7.216], [-0.152, 6.857, 7.828], [7.726, 4.499, 7.956], [0.732, 10.249, 7.7], [0.517, 3.438, 7.92], [1.548, 3.061, 6.13], [6.206, 5.764, 7.69], [1.466, 8.172, 7.661], [6.846, 1.814, 8.203], [5.192, 9.052, 8.168], [3.387, 7.977, 8.179], [6.962, 5.309, 5.578], [6.879, 6.044, 4.958], [6.892, 8.544, 3.691], [1.034, 0.885, 3.479], [0.503, 1.544, 3.021], [2.618, 3.776, 3.006], [4.565, 9.685, 4.312], [4.377, 10.627, 4.22], [3.936, 6.808, 2.0], [4.172, 6.143, 8.304], [4.014, 3.961, 8.745], [9.423, 8.082, 8.84], [9.931, 0.19, 8.287], [10.334, 5.057, 8.614], [5.768, 4.434, 9.617], [2.808, 10.184, 8.549], [5.142, 0.291, 8.636], [7.391, 8.716, 8.741], [0.973, 1.487, 8.363], [3.829, 2.864, 10.574], [7.462, 3.133, 9.62], [-0.061, 3.124, 10.18], [0.49, 6.84, 9.955], [5.064, 4.273, 11.746], [6.785, 6.892, 9.401], [0.468, 9.93, 9.717], [4.447, 0.236, 10.518], [6.676, 10.434, 9.574], [10.744, 1.045, 10.012], [8.413, 4.721, 10.661], [10.401, 5.153, 10.599], [8.739, 1.653, 10.396], [2.286, 10.088, 10.75], [2.043, 4.059, 9.131], [6.313, 2.58, 11.208], [7.932, 8.659, 10.94], [3.048, 8.121, 10.248], [10.284, 8.553, 10.798], [6.272, 5.754, 12.315], [7.595, 6.537, 11.183], [4.476, 2.943, 13.09], [7.674, 10.757, 11.254], [5.001, 1.257, 12.169], [1.551, 1.247, 11.084], [9.695, 10.444, 11.41], [6.646, 0.266, 12.627], [0.964, 4.934, 11.808], [1.934, 3.272, 10.996], [9.589, 6.783, 11.652], [3.423, 5.28, 11.159], [3.144, 10.642, 12.661], [1.031, 8.643, 11.808], [2.09, 6.791, 11.462], [2.747, 10.336, 13.485], [2.989, 7.091, 13.834]], "held_atoms": [0, 1, 2, 3, 4, 5, 6, 7, 8, 9, 10, 11, 12, 13, 14, 15, 16, 17, 18, 19, 20, 21, 22, 23, 24, 25, 26, 27, 28, 29, 30, 31, 32, 33, 34, 35, 36, 37, 38, 39, 40, 41, 42, 43, 44, 45, 46, 47, 48], "kicked_atoms": [94], "direction_of_the_kick": [0, 0, 1], "moves_of_over_0.2_Å_by_the_end_of_the_trial_at_5.534_eV": {"O 59": [-0.04, 0.2, 0.01], "O 89": [0.06, 0.25, 0.51], "H 93": [0.16, -0.14, 0.05], "Br 94": [-0.23, -0.02, 3.09]}}, "notes_on_the_results": {"doubts": ["At 5.245 eV, Br came clear with no moment, though it has an odd number of electrons when neutral. So it's probably an ion there, and the binding that remains, 1.72 eV (33% of the kick), includes the cost of making it neutral. As an ion, it may leave after a weaker kick.", "At 5.534 eV much binding remained where the trajectory stopped, 1.69 eV (31% of the kick). That usually means that the fragment still shares charge with the slab, which r²SCAN exaggerates. Any further loss to the slab is neglected."]}, "run_times": ["r²SCAN relaxation in VASP (95 atoms): 631 s on 16 vCPUs (AMD EPYC).", "single point in VASP (r²SCAN), 8 runs (94 to 95 atoms): 155 to 882 s each on 16 vCPUs (AMD EPYC).", "single points of a free atom or molecule in VASP, in several spin states (r²SCAN) (1 atoms): 54 s on 16 vCPUs (AMD EPYC).", "a leg of a r²SCAN trajectory in VASP, 6 runs (95 atoms): 698 to 4,568 s each on 16 vCPUs (AMD EPYC, Intel Xeon).", "single points in VASP (r²SCAN, r²SCAN+rVV10, PBEsol, RPBE), 2 runs (94 to 95 atoms): 280 to 410 s each on 16 vCPUs (AMD EPYC, Intel Xeon).", "single points of a free atom or molecule in VASP, in several spin states (r²SCAN, r²SCAN+rVV10, PBEsol, RPBE) (1 atoms): 83 s on 16 vCPUs (AMD EPYC).", "r²SCAN single point in VASP, with Bader's charges by critic2 (95 atoms): 205 s on 16 vCPUs (Intel Xeon).", "single points in VASP (r²SCAN, HSE06), 2 runs (94 to 95 atoms): 1,054 to 1,713 s each on 16 vCPUs (AMD EPYC).", "single points of a free atom or molecule in VASP, in several spin states (r²SCAN, HSE06) (1 atoms): 62 s on 16 vCPUs (Intel Xeon)."]}